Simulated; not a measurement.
{"formula": "FeCoRhZn", "space_group": "F-43m", "property": "magnetocrystalline anisotropy and orbital moments", "method": {"name": "r²SCAN with spin–orbit coupling, by second variation with a local stand-in for r²SCAN's exchange–correlation kernel in the spins' response", "program": "dft", "known_error": "We haven't tested its orbital moments against measurements."}, "notes": ["Orbital moments are means over a site's atoms, within atomic spheres, in second variation, and positive where parallel to the atom's spin.", "The finest k-mesh has 729 points, with 41 empty bands and a smearing of 0.1 eV.", "The remaining notes are on the crystal's structure and ground state.", "r²SCAN puts the magnetic metals Cr, Fe and Co too low in energy beside many of their compounds, so one that has been made can seem unstable, most of all where that element is among its competing phases.", "r²SCAN can give a metal moments that are too large, or that the real one lacks, and can choose the wrong order."], "structure": {"cell": {"a": 5.838}, "sites": [["Fe", "4a", 0, 0, 0], ["Co", "4c", 0.25, 0.25, 0.25], ["Rh", "4d", 0.75, 0.75, 0.75], ["Zn", "4b", 0.5, 0.5, 0.5]], "relaxed_in": "r²SCAN", "starting_structure": "a calculated one from the Open Quantum Materials Database"}, "values": {"anisotropy_constant_MJ_per_m3": null, "spin_magnetisation_T": 1.13, "orbital_moments_μB": {"spins along a": {"Fe": 0.046, "Co": 0.056, "Rh": 0.01}}}, "ground_state": {"method": "r²SCAN", "program": "dft", "energy_above_hull_meV_per_atom": 104, "magnetic_order": "ferromagnetic"}, "notes_on_the_results": {"notes": ["Spin–orbit coupling is added to the collinear state by second variation. In r²SCAN the spin moments within atomic spheres are Fe 3.13, Co 1.67, Rh 0.43, Zn −0.06 μB.", "The crystal and its order are cubic, so to second order in the coupling no direction is favoured. The fourth-order constant that is left isn't calculated. In a metal it is usually some hundredths of a MJ/m³, but can be much more where an atom has a large orbital moment."]}, "run_times": {"this_property": ["r²SCAN single point with force-theorem magnetic anisotropy (4 atoms, 9×9×9 k-mesh, spin-polarised): 61 s on 4 vCPUs (Intel Xeon)."]}}